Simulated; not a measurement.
{"material": "amorphous Sb₆₀Te₄₀", "family": "selector and phase-change alloys", "design": {"base": "Sb", "second": "Te", "second_percent": 40, "third": null, "third_percent": 0, "fourth": null, "fourth_percent": 0}, "nominal_atomic_percent": {"Sb": 60.0, "Te": 40.0}, "method": "A learned potential (a NEP) cooled 6 melts of about 100 atoms (starting temperature 1200 K) at 2.1 to 6.3 K/ps, under 0.3 GPa, and another, PET-MAD, annealed them. r²SCAN+rVV10 then relaxed each glass's atoms and volume at 0 K. The melts were cooled under a load, which was chosen to bring six trial glasses near their measured densities. So fast a quench leaves more disorder than a real glass has, and the composition may really crystallise or unmix. VASP then calculated the cells in r²SCAN+rVV10 at one k-point, without spin. A learned potential proposes how the ions follow a strain or a field, and directions in which it slides are pinned. That can leave one cell's modulus a fifth too high. The moduli are Voigt's averages, an upper bound. Neighbours are counted within 0.4 Å of the sum of their covalent radii but not across four-membered rings, and their means are over the atoms. The mean bond length averages each kind of bond's median. The formation energy is from the elements' crystals and molecules, with no correction. The electrons' responses are plain r²SCAN's. The spectrum is of independent electrons on a finer mesh, with the empty bands raised by HSE06's shift. Tauc's line is fitted where α is 100,000 to 400,000 per cm. The index is at 1550 nm, from that spectrum alone. The index leaves out the defects' absorption, below the Tauc gap or under 0.25 eV in r²SCAN. A nearly gapless cell's index can be a fifth from the others'.", "check_against_measurements": {"summary": "Against measurements on chalcogenide films and glasses, this method's mean error, and its root-mean-square error in a change, were: density 3% low and 4% (32 cases, and 1 with no value); Young's modulus 14% low and 20% (32 cases); index 7% high and 11% (18 cases); dielectric constant κ 4% high and 24% (8 cases, and 2 with no value); Tauc gap 22% low and 29% (27 cases). Over amorphous materials of all sorts, they were 1% high and 2% for 50 bond lengths, and 1% high and 13% for 53 coordination numbers. Between like materials the Tauc gap did no better than predicting no change. There were too few cases to judge dielectric constant κ. No formation energy or thermal conductivity was compared.", "properties": {"density": {"bar": "met", "least_change_taken_as_resolved": "10%"}, "Young's modulus": {"bar": "missed, with an error in a change of 20%, against a bar of 13% and 44% for predicting no change", "least_change_taken_as_resolved": "22%"}, "refractive index": {"bar": "missed, with an error in a change of 11%, against a bar of 3.5% and 22% for predicting no change", "least_change_taken_as_resolved": "13%"}, "mean bond length": {"bar": "missed, with an error in a change of 2.7% among films, against a bar of 2% and 22% for predicting no change", "least_change_taken_as_resolved": "4%"}, "mean coordination number": {"bar": "missed, with an error in a change of 13% (15% among films), against a bar of 10% and 69% for predicting no change", "least_change_taken_as_resolved": "17%"}}, "failed": {"Tauc gap, between like materials": "an error in a change of 29%, against a bar of 9% and 24% for predicting no change"}}, "remarks": ["Tauc's line is fitted to the cells' mean r²SCAN spectrum of independent electrons, raised by that much, where α is 100,000 to 400,000 cm⁻¹."], "density_g_per_cm3": {"mean": 6.004, "standard_error": 0.032, "cells": 6}, "youngs_modulus_gpa": {"mean": 24.014, "standard_error": 1.017, "cells": 6}, "refractive_index": {"mean": 5.549, "standard_error": 0.07, "cells": 4}, "tauc_gap_ev": {"mean": 0.448, "standard_error": 0.065, "cells": 4}, "mean_coordination": {"mean": 2.793, "standard_error": 0.019, "cells": 6}, "mean_bond_length_angstrom": {"mean": 2.904, "standard_error": 0.005, "cells": 6}, "formation_energy_ev_per_atom": {"mean": 0.05, "standard_error": 0.002, "cells": 6}, "neighbours": {"Sb": {"Sb": {"number": 1.767, "median_distance_angstrom": 2.918}, "Te": {"number": 1.431, "median_distance_angstrom": 2.897}}, "Te": {"Sb": {"number": 2.146, "median_distance_angstrom": 2.897}, "Te": {"number": 0.042, "median_distance_angstrom": 2.811}}}, "spectrum": {"note": "Near and below the gap it includes the defect states that so fast a quench leaves.", "photon_energy_ev": [0.4, 0.9, 1.4, 1.9, 2.4, 2.9, 3.4], "epsilon_2": [5.439, 13.518, 22.402, 26.295, 25.987, 22.275, 17.611]}, "notes_on_the_results": {"remarks": ["6 of the 6 melts showed Bragg peaks at first, and ended amorphous only when cooled again, faster.", "Cell 1 gave no response to a field. Its gap in r²SCAN is under 0.25 eV, which is too narrow for a finite field.", "Cell 2 gave no response to a field. Its gap in r²SCAN is under 0.25 eV, which is too narrow for a finite field.", "Cell 3 gave no response to a field. Its Born charges missed their sum rule by over 0.1 e an atom, as a stalled run's can, and it is left out.", "Cell 4 gave no response to a field. Its gap in r²SCAN is under 0.25 eV, which is too narrow for a finite field.", "HSE06's highest filled and lowest empty levels at Γ, which may be a defect's, lie 0.64, 0.47, 0.66, 0.54 eV apart in the cells. It puts the six levels on each side of the gap 0.22 eV further apart, on average, than r²SCAN does.", "The cells' own indices are 5.684, 5.519, 5.408, 5.635, and those cells' mean density is 5.989 g/cm³.", "These cells' mean spectrum absorbs at the index's wavelength (α is about 90,000 cm⁻¹), so that figure is the real part."]}, "run_times": ["melt and quench on a learned NEP in LAMMPS, and an anneal on PET-MAD-S 1.6, 6 runs (100 atoms): 1,214 to 1,377 s each on 4 vCPUs (AMD EPYC).", "r²SCAN+rVV10 relaxation in VASP, 6 runs (100 atoms): 715 to 1,562 s each on 16 vCPUs (AMD EPYC, Intel Xeon).", "r²SCAN response to a field in VASP, with no result, 3 runs: 63 to 84 s each on 16 vCPUs (AMD EPYC, Intel Xeon).", "r²SCAN+rVV10 elastic constants in VASP, 6 runs (100 atoms): 934 to 1,806 s each on 16 vCPUs (AMD EPYC, Intel Xeon).", "HSE06 levels in VASP, 4 runs (100 atoms): 177 to 224 s each on 16 vCPUs (AMD EPYC, Intel Xeon).", "r²SCAN optical spectrum in VASP, 4 runs (100 atoms): 425 to 748 s each on 16 vCPUs (AMD EPYC, Intel Xeon).", "r²SCAN response to a field in VASP (100 atoms): 3,913 s on 16 vCPUs (Intel Xeon)."]}